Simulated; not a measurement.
{"formula": "YSc2NpO8", "space_group": "Cmmm", "property": "effective masses", "method": {"name": "r²SCAN without spin–orbit coupling or phonons, as the bare bands' conductivity masses, averaged over each edge's carriers at 300 K", "program": "The DFT code and BoltzTraP2 26.3.1"}, "notes": ["A carrier's mass is the harmonic mean over directions.", "The distance to the next band is the least at one k-point, among the states within 0.1 eV of the edge.", "A density-of-states mass gives the effective density of states at 300 K, and can lie under the conductivity mass where a band isn't parabolic.", "Values are capped at 50 mₑ. A heavier mass is only rough, and the interpolation's noise can make it far too light.", "In reality an actinide's 5f bands are much changed by spin–orbit coupling and by correlation, which are left out, so the figures for any edge that is made of them are only a rough guide.", "Coordinates of k are in the reciprocal axes of the conventional cell.", "The remaining notes are on the crystal's structure and ground state.", "Where empty 5f levels set the gap, that in r²SCAN can be far narrower than a hybrid functional's, and we haven't tested it against measurement.", "With spin–orbit coupling a gap in r²SCAN is usually too narrow, so it needn't be nearer the real one than the gap without."], "caution": "Some of these results are doubtful; see the notes after them.", "structure": {"cell": {"a": 6.865, "b": 6.886, "c": 6.758}, "sites": [["Y", "2a", 0, 0, 0], ["Sc", "4l", 0, 0.5, 0.2314], ["Np", "2d", 0, 0, 0.5], ["O", "4i", 0, 0.317, 0], ["O", "4j", 0, 0.2879, 0.5], ["O", "8o", 0.1946, 0, 0.2736]], "relaxed_in": "r²SCAN", "starting_structure": "a calculated one from the Alexandria database"}, "values": {"electron_mass_mₑ": "over 50", "electron_masses_by_direction_mₑ": {"along a": 42, "along b": "over 50", "along c": "over 50"}, "electron_density_of_states_mass_mₑ": 27, "effective_density_of_conduction_states_at_300_K_per_cm3": 3.6e+21, "conduction_bottom_at": "zone-boundary point k = (0, 1, 0.5)", "distance_to_the_next_conduction_band_eV": 0.73, "hole_mass_mₑ": 1.3, "hole_masses_by_direction_mₑ": {"along b": 0.51, "along c": 3.6, "along a": 25}, "hole_density_of_states_mass_mₑ": 5.4, "effective_density_of_valence_states_at_300_K_per_cm3": 3.1e+20, "valence_top_at": "near k = (0.63, 0, 0.5)", "distance_to_the_next_valence_band_eV": 0.01}, "ground_state": {"method": "r²SCAN", "program": "dft", "energy_above_hull_meV_per_atom": 88, "magnetic_order": "none"}, "notes_on_the_results": {"notes": ["Electrons, whose edge lies at the zone-boundary point k = (0, 1, 0.5): 41.5 mₑ along a, 81 along b and 2200 along c, with a harmonic mean of 81. Their density-of-states mass, with all bands and valleys, is 27.2 mₑ. At the edge's own wavevector, the next band lies 0.89 eV higher. Among the states within 0.1 eV of the edge, that vertical distance falls to about 0.73 eV.", "With spin–orbit coupling the valence top is at Γ, so the holes' masses may differ from these.", "The gap of these bands, 1.06 eV, is well under HSE06's with spin–orbit coupling, 2.46, so their edges may be other states than the real ones, or have other shapes."], "on_the_method": {"known_error": "We have no test on bands as narrow as its electrons', whose masses depend strongly on the functional, and whose real carriers often hop as small polarons."}}, "run_times": {"this_property": ["r²SCAN single point with band energies, 3 runs (12 atoms, 72 k-points): from 11 s (bands at 2 k-points) to 22 s (bands at 75 k-points) on 4 vCPUs (Intel Xeon), summing to 45 s.", "r²SCAN single point with band energies, 4 runs (12 atoms, 72 k-points): from 6 s (bands at 320 k-points) to 16 s (bands at 286 k-points) on 16 vCPUs, summing to 46 s.", "BoltzTraP2, band interpolation and Boltzmann transport (12 atoms, 5 bands, 586 irreducible k-points): 22 s on 4 vCPUs (AMD EPYC).", "Together these used 17 vCPU-minutes."]}}